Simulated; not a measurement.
{"formula": "K3LaTe2O9", "space_group": "P6_3/mmc", "property": "Bader charges", "method": {"name": "r²SCAN, with Bader's analysis of the density", "program": "our DFT code", "known_error": "In our tests on over 100 crystals, our DFT code's and VASP's mean charges of an element differed by 0.01 e in the median, and by about 0.3 e at most, in perchlorates, where our DFT code's match a calculation with all the electrons."}, "notes": ["Sites are numbered by element in the order of the structure's list, and are given only where an element's atoms differ by 0.05 e or more.", "A Bader charge is not an oxidation state: in a salt it's usually smaller, and in an alloy it also counts how the atoms share the space.", "Our own script averages the atoms' charges, and gives any maximum of the density on a bond between two like atoms of a non-metal or metalloid to those atoms.", "The values leave out spin–orbit coupling.", "The remaining notes are on the crystal's structure and ground state.", "The gap in r²SCAN is typically 20 to 30% too narrow, by our tests."], "structure": {"cell": {"a": 6.075, "c": 15.1}, "sites": [["K", "2b", 0, 0, 0.25], ["K", "4f", "1/3", "2/3", 0.1172], ["La", "2a", 0, 0, 0], ["Te", "4f", "1/3", "2/3", 0.6561], ["O", "6h", 0.5288, 0.0576, 0.25], ["O", "12k", 0.1794, 0.3588, 0.5946]], "relaxed_in": "r²SCAN", "starting_structure": "a measured one from the Crystallography Open Database"}, "values": {"mean_charges_e": {"K": 0.87, "La": 2.24, "Te": 3.37, "O": -1.29}, "charges_of_unlike_sites_e": {"O1": -1.25, "O2": -1.31}, "mean_basin_volumes_Å3": {"K": 19.6, "La": 18.6, "Te": 8.8, "O": 16.3}}, "ground_state": {"method": "r²SCAN", "program": "our DFT code", "energy_above_hull_meV_per_atom": 0, "magnetic_order": "none"}, "run_times": {"this_property": ["Our DFT code, r²SCAN single point with Bader charges (30 atoms, 108 k-points): 41 s on 4 vCPUs (AMD EPYC)."]}}